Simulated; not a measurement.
{"formula": "Cs3Sc2NpTe6", "space_group": "C2/m", "property": "magnetic ground state among collinear orders", "method": {"name": "r²SCAN+rVV10", "program": "dft", "known_error": "On compounds of Ce, Yb and the actinides in our tests, it told rightly whether a magnet has a net moment or is an antiferromagnet in 29 of 41, and gave moments to 30 of 43 that have no magnetic order."}, "notes": ["The moments are spins alone, and a site's is that within a sphere whose radius is about 0.4 of its atom's shortest bond.", "The values with spin–orbit coupling rest on a further run, with no atom moved and the spins started along c. All the others leave it out. A small change in an actinide's spin doesn't show that the coupling matters little.", "A partly filled 5f shell has several states in r²SCAN, and a calculation can end in one that is up to 0.1 eV per atom above the lowest, with another gap and another ranking of the magnetic orders.", "The moments on neptunium are the spins alone, without the orbital moment, which opposes the spin and is usually as large or larger. The real moments on neptunium, and their order, may be quite different, or they may vanish.", "The fillings of the 5f orbitals in these states weren't compared, so some of the difference between them may not be a coupling of the spins.", "The ground state's band edges weren't searched for again with spin–orbit coupling, so its gap with that may be too wide. The ground state's two gaps alone don't show whether spin–orbit coupling has inverted the bands.", "With moments on an open 5f shell, the gap in r²SCAN+rVV10 was typically one to two thirds of HSE06's in our tests, both without spin–orbit coupling, which may narrow them.", "With spin–orbit coupling a gap in r²SCAN+rVV10 is usually too narrow, unless the bands are inverted, so it needn't be nearer the real one than the gap without."], "caution": "Some of these results are doubtful; see the notes after them.", "values": {"magnetic_order": "antiferromagnetic", "kind_of_order_is_decided_in_this_method": true, "net_moment_μB_per_formula_unit": 0.0, "site_moments_μB": {"Np": [3.83, -3.83]}, "with_spin_orbit": {"sizes_of_spin_moments_μB": {"Np": 3.68}}, "without_it_on_the_same_k_points": {"sizes_of_spin_moments_μB": {"Np": 3.83}}, "list_of_orders": [{"order": "the ground state's order (spins opposed in all of the Np–Np pairs at 7.65 Å, half at 7.67 Å and all at 9.17 Å)", "energy_meV_per_magnetic_atom": -196}, {"order": "spins opposed in all of the Np–Np pairs at 7.65 Å, half at 7.67 Å and none at 9.17 Å", "energy_meV_per_magnetic_atom": -195}, {"order": "spins opposed in none of the Np–Np pairs at 7.65 Å, none at 7.67 Å and all at 9.17 Å", "energy_meV_per_magnetic_atom": -0.2}, {"order": "parallel spins", "energy_meV_per_magnetic_atom": 0}]}, "structure": {"cell": {"a": 7.654, "b": 13.271, "c": 9.184, "beta": 106.22}, "sites": [["Cs", "2a", 0, 0, 0], ["Cs", "4g", 0, 0.3396, 0], ["Sc", "4h", 0, 0.1674, 0.5], ["Np", "2d", 0, 0.5, 0.5], ["Te", "4i", 0.2104, 0, 0.6843], ["Te", "8j", 0.2377, 0.3244, 0.6871]], "relaxed_in": "r²SCAN+rVV10", "starting_structure": "a calculated one from the Alexandria database"}, "ground_state": {"method": "r²SCAN+rVV10", "program": "dft", "energy_above_hull_meV_per_atom": 0}, "notes_on_the_results": {"notes": ["By their coarse meshes of k-points, the list's energies can be several meV off.", "Spins are opposed in 2/3 of the Np–Np pairs at 7.66 Å and in all at 9.18 Å. The spins form alternating (1 1 −1) layers, 5.9 Å apart. With its spins parallel, the net moment is 4.00 μB per formula unit, which counts the spin outside the spheres too.", "This is the lowest state found from six collinear starts. The list's distances and energies, per Np, are from rougher runs with fewer k-points, on the structure relaxed from parallel spins. With the two compared states relaxed and with the full k-points, this state lies 197 meV per Np below parallel spins. The list leaves out further states, from +0.2 up.", "In its magnetic order, a distortion strains the crystal by up to 0.2%, which is averaged out in the structure that is given."]}}